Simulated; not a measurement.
{"case": "As in place of Ge or Si at the interface of Si₀.₇₅Ge₀.₂₅ on Si(110)", "method": "The results below are calculated by density functional theory, and not measured. Each follows the name of its functional. The learned potential PET-MAD relaxed 241 starting structures. From its lowest and displacements of the best, r²SCAN in our DFT code (PAW, 500 eV, Gaussian smearing of 0.1 eV) relaxed 28 to 0.02 eV/Å on a shifted 3×3 k-mesh, and gave the listed sites' values on 7×7. The cell keeps the clean superlattice's size. HSE06, also in our DFT code, ran on the whole cell at r²SCAN's structures. Its value is its difference from r²SCAN on 3×3, added to r²SCAN's. Taking that on 2×2 instead moves the energies and shifts that are given by up to 0.01 eV. Band edges are the bulk crystal's in the same functional, placed in the cell by the potential at its atoms. For the lower density, only each region's lowest site, and any undistorted rival of a distorted one, were relaxed again by r²SCAN in a wider cell, with spin where they had it and values on 3×4. The meshes leave a change of under about 0.03 eV between the densities unresolved. A site has spin only where a moment is given. Nothing has spin–orbit coupling.", "check_against_measurements": "Eight partition energies, of B, P and As between Si or Ge and SiGe and of Be and Zn at junctions on GaAs and InP, were compared with values worked out from measured concentrations, after scaling to the measured alloy where that differed. r²SCAN had the preferred side right in all eight and missed them by 0.05 eV (root mean square), and HSE06 by 0.07 eV, against 0.12 eV for guessing no preference. Arsenic was tested only against Ge, and the values on Si are means over two ordered alloys, of which that with 25% Ge gave P no preference. No measurement tested the segregation energies to the interface itself, the shifts, the offsets, any interstitial, any other dopant or host, or any other sort of junction.", "numerical_checks": "In 13 cases at such junctions, r²SCAN single points in VASP came within 0.02 eV of our DFT code's for one segregation energy each and any shift, and a finer k-mesh moved those by up to 0.02 eV. A longer search found no lower site for that energy. In eight more, with Li, Na, Cu, Br, Tl, Pb, Sc and Cd, r²SCAN in VASP came within 0.03 eV.", "limits": "This is one ordered interface at 0 K, with one dopant atom in each cell. It has no steps, dislocations, vacancies, clusters or second phases, which can dominate a real sample, and nothing tests whether so much of the dopant would dissolve.", "interface": "Calculated figures here are r²SCAN's, unless another method is named. The cell is a coherent (110) superlattice of 27 Å of Si and 27 Å of Si₀.₇₅Ge₀.₂₅, in the diamond structure, at r²SCAN's lattice constant of Si (a = 5.444 Å). The Si₀.₇₅Ge₀.₂₅ is compressed by 0.9% in the plane. The Si₀.₇₅Ge₀.₂₅ is an ordered stand-in for the random alloy, in which every atom has one Ge and three Si neighbours. The atoms and the period were relaxed in r²SCAN from the ideal lattice's sites. No intermixed or stepped interface was tried, and there are no dislocations.", "definitions": "The segregation energy is that of the cell with As on the lowest site found at the interface, less that with it on the lowest found in one side's interior, both in place of Ge or Si. It is negative where the dopant prefers the interface, which reaches from about 5.0 Å under the boundary to 3.9 Å over it. The boundary is the height at which Si, below, meets Si₀.₇₅Ge₀.₂₅. The energies in sites count from that lowest site at the interface. Every cell is neutral and has one dopant, so in an interior too the dopants form a sheet. Its carriers can pass to the other side, 1 to 2 nm away, so that reference isn't a bulk crystal's at a set Fermi level. The shift is the rise that the dopant gives to the bands of Si₀.₇₅Ge₀.₂₅ against those of Si, from the electrostatic potential at each side's deep atoms, followed along its slope to the boundary. Only one of the cell's two interfaces is doped. An offset is the edge of Si₀.₇₅Ge₀.₂₅ less that of Si. As was also tried as an interstitial, with DFT only where the potential put that near the lowest. Sites that replace different atoms are compared at the chemical potentials that the crystals Si and Si₃Ge set.", "warnings": ["The alloy is one ordered arrangement. In r²SCAN two such alloys on Si departed from a steady trend with Ge by about 0.1 eV in the conduction offset and 0.06 eV in donors' energies, so smaller values needn't have a random alloy's sign."], "dopant_density_in_1e14_per_cm2": 1.19, "segregation_energy_eV": {"from the interior of Si": {"r2SCAN": -0.02, "HSE06": -0.03}, "from the interior of Si₀.₇₅Ge₀.₂₅": {"r2SCAN": 0.02, "HSE06": 0.02}}, "band_offset_shift_eV": {"r2SCAN": null, "HSE06": null}, "lowest_site_at_the_interface": {"relaxed_in": "r2SCAN", "place": "the first atomic layer of Si₀.₇₅Ge₀.₂₅", "sort": "in place of Ge", "height_over_the_boundary_A": 0.9, "neighbours": "3 Si at 2.42 Å and 1 Ge at 2.49 Å", "replaces_atom": 119}, "partition_energy_eV": {"inside Si₀.₇₅Ge₀.₂₅ less inside Si": {"r2SCAN": -0.04, "HSE06": -0.05}}, "band_offsets_eV": {"r2SCAN": {"clean": {"valence": 0.18, "conduction": -0.09}}, "HSE06": {"clean": {"valence": 0.2, "conduction": -0.09}}}, "at_a_lower_density_in_r2SCAN": {"dopant_density_in_1e14_per_cm2": 0.6, "segregation_energy_eV": {"from the interior of Si": -0.03, "from the interior of Si₀.₇₅Ge₀.₂₅": 0.03}, "band_offset_shift_eV": null, "neighbours_at_the_interface": "3 Si at 2.42 Å and 1 Ge at 2.49 Å"}, "sites": [{"relaxed_in": "r2SCAN", "place": "the interior of Si", "sort": "in place of Si", "height_over_the_boundary_A": -14.4, "neighbours": "4 Si at 2.42 to 2.43 Å", "replaces_atom": 49, "counts_as_the_interface": false, "energy_eV": {"r2SCAN": 0.02, "HSE06": 0.03}}, {"relaxed_in": "r2SCAN", "place": "the fifth atomic layer of Si", "sort": "in place of Si", "height_over_the_boundary_A": -8.7, "neighbours": "4 Si at 2.42 to 2.43 Å", "replaces_atom": 73, "counts_as_the_interface": false, "energy_eV": {"r2SCAN": 0.02}}, {"relaxed_in": "r2SCAN", "place": "the third atomic layer of Si", "sort": "in place of Si", "height_over_the_boundary_A": -4.8, "neighbours": "4 Si at 2.43 Å", "replaces_atom": 91, "counts_as_the_interface": true, "energy_eV": {"r2SCAN": 0.02}, "band_offset_shift_eV": {"r2SCAN": null}}, {"relaxed_in": "r2SCAN", "place": "the second atomic layer of Si", "sort": "in place of Si", "height_over_the_boundary_A": -2.9, "neighbours": "4 Si at 2.42 to 2.43 Å", "replaces_atom": 103, "counts_as_the_interface": true, "energy_eV": {"r2SCAN": 0.0}, "band_offset_shift_eV": {"r2SCAN": null}}, {"relaxed_in": "r2SCAN", "place": "the first atomic layer of Si", "sort": "in place of Si", "height_over_the_boundary_A": -1.0, "neighbours": "4 Si at 2.42 to 2.43 Å", "replaces_atom": 111, "counts_as_the_interface": true, "energy_eV": {"r2SCAN": 0.01}, "band_offset_shift_eV": {"r2SCAN": null}}, {"relaxed_in": "r2SCAN", "place": "the first atomic layer of Si₀.₇₅Ge₀.₂₅", "sort": "in place of Ge", "height_over_the_boundary_A": 0.9, "neighbours": "3 Si at 2.42 Å and 1 Ge at 2.49 Å", "replaces_atom": 119, "counts_as_the_interface": true, "energy_eV": {"r2SCAN": 0.0, "HSE06": 0.0}, "band_offset_shift_eV": {"r2SCAN": null, "HSE06": null}}, {"relaxed_in": "r2SCAN", "place": "the second atomic layer of Si₀.₇₅Ge₀.₂₅", "sort": "in place of Ge", "height_over_the_boundary_A": 2.9, "neighbours": "3 Si at 2.41 to 2.42 Å and 1 Ge at 2.49 Å", "replaces_atom": 125, "counts_as_the_interface": true, "energy_eV": {"r2SCAN": 0.0, "HSE06": 0.0}, "band_offset_shift_eV": {"r2SCAN": null, "HSE06": null}}, {"relaxed_in": "r2SCAN", "place": "the interior of Si₀.₇₅Ge₀.₂₅", "sort": "in place of Ge", "height_over_the_boundary_A": 12.7, "neighbours": "3 Si at 2.41 to 2.42 Å and 1 Ge at 2.49 Å", "replaces_atom": 167, "counts_as_the_interface": false, "energy_eV": {"r2SCAN": -0.02, "HSE06": -0.02}}, {"relaxed_in": "r2SCAN", "place": "the interior of Si₀.₇₅Ge₀.₂₅", "sort": "in place of Si", "height_over_the_boundary_A": 12.7, "neighbours": "3 Si at 2.41 to 2.42 Å and 1 Ge at 2.48 Å", "replaces_atom": 161, "counts_as_the_interface": false, "energy_eV": {"r2SCAN": 0.05}}], "change_in_an_electrons_potential_energy": {"about": "In r²SCAN, with the dopant on that lowest site: the median over the other atoms in slices of 4 Å, against the deep atoms of Si.", "height_over_the_boundary_A": [-25, -21, -17, -13, -10, -6, -2, 2, 6, 10, 14, 18, 21, 25], "eV": [0.04, 0.04, 0.02, 0.0, -0.03, -0.09, -0.22, -0.27, -0.16, -0.06, -0.01, 0.02, 0.03, 0.04]}, "why_null": ["For r²SCAN's shift, HSE06's shift, the lower density's shift and a shift in sites: the doped cell has a partly filled band or bent bands, so that the shift depends on where it's read."], "structures": {"about": "Cartesian positions in Å, both relaxed in r²SCAN. The doped one has the lowest site at the interface, and began from PET-MAD's relaxed structure. Atoms count from 1.", "cell": [[9.4299, 0.0, 0.0], [3.1433, 8.8906, 0.0], [0.0, 0.0, 54.2579]], "boundary_z": 26.69, "clean": ["Si -0.015 0.019 0.723", "Si 6.272 4.464 0.723", "Si 7.082 6.674 0.694", "Si 0.796 2.229 0.694", "Si 7.061 -0.008 0.693", "Si 3.918 4.437 0.693", "Si 3.150 2.212 0.707", "Si 9.436 6.657 0.707", "Si 3.925 7.783 2.631", "Si 7.069 3.338 2.630", "Si 6.284 7.782 2.619", "Si 9.428 3.337 2.619", "Si 6.284 1.113 2.619", "Si 3.141 5.558 2.619", "Si 3.930 1.110 2.634", "Si 10.217 5.555 2.634", "Si 3.139 2.227 4.552", "Si 9.427 6.672 4.551", "Si 7.069 6.668 4.545", "Si 0.782 2.223 4.546", "Si 7.073 0.002 4.546", "Si 3.929 4.448 4.546", "Si 0.000 0.000 4.557", "Si 6.286 4.445 4.557", "Si 3.926 1.113 6.475", "Si 10.213 5.559 6.475", "Si 6.285 7.780 6.472", "Si 9.428 3.336 6.473", "Si 3.928 7.780 6.479", "Si 7.071 3.335 6.480", "Si 6.285 1.113 6.472", "Si 3.141 5.558 6.472", "Si -0.002 0.001 8.402", "Si 6.284 4.447 8.402", "Si 7.071 6.669 8.398", "Si 0.784 2.224 8.399", "Si 7.070 0.001 8.398", "Si 3.926 4.446 8.398", "Si 3.141 2.224 8.400", "Si 9.428 6.669 8.401", "Si 3.927 7.781 10.326", "Si 7.070 3.336 10.326", "Si 6.285 7.781 10.324", "Si 9.428 3.336 10.324", "Si 6.285 1.113 10.324", "Si 3.142 5.558 10.324", "Si 3.928 1.112 10.325", "Si 10.214 5.558 10.325", "Si 3.141 2.223 12.250", "Si 9.428 6.669 12.249", "Si 7.070 6.669 12.249", "Si 0.784 2.224 12.249", "Si 7.070 0.001 12.249", "Si 3.927 4.446 12.249", "Si -0.002 0.001 12.250", "Si 6.284 4.446 12.251", "Si 3.927 1.113 14.175", "Si 10.214 5.558 14.175", "Si 6.285 7.781 14.175", "Si 9.428 3.335 14.175", "Si 3.928 7.780 14.174", "Si 7.071 3.335 14.174", "Si 6.285 1.112 14.175", "Si 3.142 5.558 14.175", "Si -0.001 0.001 16.098", "Si 6.285 4.446 16.099", "Si 7.071 6.669 16.100", "Si 0.784 2.223 16.100", "Si 7.071 0.001 16.101", "Si 3.927 4.447 16.100", "Si 3.142 2.224 16.099", "Si 9.428 6.669 16.100", "Si 3.928 7.780 18.023", "Si 7.071 3.335 18.023", "Si 6.285 7.780 18.025", "Si 9.429 3.335 18.026", "Si 6.285 1.112 18.026", "Si 3.142 5.557 18.027", "Si 3.927 1.113 18.024", "Si 10.214 5.557 18.024", "Si 3.142 2.222 19.949", "Si 9.429 6.668 19.949", "Si 7.071 6.670 19.952", "Si 0.785 2.224 19.952", "Si 7.071 0.000 19.952", "Si 3.929 4.445 19.952", "Si -0.001 0.002 19.945", "Si 6.285 4.447 19.945", "Si 3.930 1.110 21.873", "Si 10.217 5.555 21.873", "Si 6.284 7.779 21.879", "Si 9.427 3.334 21.879", "Si 3.926 7.782 21.868", "Si 7.070 3.336 21.867", "Si 6.287 1.113 21.878", "Si 3.144 5.558 21.877", "Si 0.000 -0.002 23.793", "Si 6.287 4.443 23.793", "Si 7.073 6.667 23.804", "Si 0.787 2.222 23.804", "Si 7.071 0.000 23.804", "Si 3.929 4.446 23.805", "Si 3.141 2.227 23.791", "Si 9.427 6.672 23.791", "Si 3.941 7.763 25.700", "Si 7.084 3.317 25.700", "Si 6.295 7.789 25.729", "Si 9.438 3.343 25.729", "Si 6.274 1.107 25.730", "Si 3.131 5.552 25.730", "Si 3.920 1.123 25.716", "Si 10.207 5.568 25.717", "Si 3.149 2.214 27.658", "Si 9.435 6.659 27.658", "Si 7.085 6.703 27.667", "Si 0.799 2.258 27.667", "Si 7.035 -0.001 27.667", "Si 3.892 4.444 27.667", "Ge -0.014 0.020 27.631", "Ge 6.273 4.465 27.631", "Si 3.937 1.100 29.586", "Si 10.224 5.545 29.586", "Si 6.313 7.774 29.617", "Si 9.456 3.328 29.617", "Ge 3.931 7.776 29.623", "Ge 7.075 3.331 29.623", "Si 6.283 1.084 29.617", "Si 3.139 5.530 29.617", "Si -0.003 0.005 31.581", "Si 6.283 4.451 31.580", "Si 7.046 6.670 31.565", "Si 0.760 2.225 31.566", "Si 7.080 0.026 31.566", "Si 3.936 4.472 31.566", "Ge 3.138 2.232 31.533", "Ge 9.424 6.676 31.532", "Si 3.937 7.769 33.492", "Si 7.080 3.324 33.492", "Si 6.283 7.753 33.515", "Si 9.427 3.308 33.515", "Si 6.313 1.106 33.515", "Si 3.169 5.551 33.515", "Ge 3.934 1.104 33.529", "Ge 10.220 5.550 33.529", "Si 3.139 2.230 35.480", "Si 9.425 6.675 35.481", "Si 7.078 6.693 35.465", "Si 0.792 2.247 35.465", "Si 7.047 0.003 35.465", "Si 3.904 4.448 35.465", "Ge -0.004 0.006 35.440", "Ge 6.283 4.451 35.440", "Si 3.936 1.102 37.393", "Si 10.223 5.547 37.392", "Si 6.312 7.774 37.415", "Si 9.456 3.329 37.414", "Ge 3.933 7.771 37.436", "Ge 7.078 3.326 37.435", "Si 6.283 1.085 37.415", "Si 3.140 5.530 37.415", "Si -0.006 0.008 39.385", "Si 6.281 4.453 39.384", "Si 7.047 6.672 39.365", "Si 0.760 2.227 39.365", "Si 7.077 0.024 39.365", "Si 3.934 4.470 39.365", "Ge 3.139 2.228 39.342", "Ge 9.425 6.673 39.341", "Si 3.935 7.770 41.296", "Si 7.079 3.325 41.295", "Si 6.282 7.753 41.316", "Si 9.426 3.308 41.316", "Si 6.312 1.106 41.315", "Si 3.169 5.552 41.315", "Ge 3.934 1.104 41.338", "Ge 10.220 5.550 41.338", "Si 3.136 2.231 43.287", "Si 9.423 6.676 43.287", "Si 7.076 6.692 43.266", "Si 0.789 2.247 43.266", "Si 7.046 0.004 43.266", "Si 3.903 4.450 43.265", "Ge -0.005 0.005 43.245", "Ge 6.281 4.450 43.244", "Si 3.934 1.103 45.199", "Si 10.221 5.549 45.199", "Si 6.313 7.775 45.215", "Si 9.456 3.330 45.215", "Ge 3.934 7.772 45.240", "Ge 7.077 3.327 45.240", "Si 6.281 1.086 45.216", "Si 3.138 5.531 45.215", "Si -0.008 0.010 47.188", "Si 6.279 4.455 47.188", "Si 7.047 6.672 47.166", "Si 0.760 2.227 47.166", "Si 7.076 0.025 47.165", "Si 3.932 4.470 47.165", "Ge 3.139 2.228 47.151", "Ge 9.426 6.673 47.151", "Si 3.932 7.773 49.100", "Si 7.076 3.328 49.100", "Si 6.279 7.753 49.114", "Si 9.423 3.308 49.114", "Si 6.313 1.108 49.114", "Si 3.170 5.553 49.114", "Ge 3.935 1.102 49.148", "Ge 10.222 5.549 49.149", "Si 3.134 2.234 51.095", "Si 9.420 6.680 51.095", "Si 7.074 6.695 51.063", "Si 0.788 2.250 51.063", "Si 7.045 0.005 51.064", "Si 3.902 4.451 51.064", "Ge -0.003 0.003 51.057", "Ge 6.283 4.449 51.057", "Si 3.921 1.121 53.023", "Si 10.208 5.566 53.023", "Si 6.323 7.781 53.014", "Si 9.467 3.336 53.014", "Ge 3.941 7.761 53.052", "Ge 7.085 3.316 53.051", "Si 6.271 1.078 53.013", "Si 3.128 5.523 53.013"], "doped": ["Si -0.006 0.018 0.692", "Si 6.281 4.463 0.691", "Si 7.090 6.674 0.662", "Si 0.804 2.229 0.662", "Si 7.070 -0.008 0.662", "Si 3.927 4.437 0.662", "Si 3.157 2.213 0.676", "Si 9.444 6.658 0.676", "Si 3.934 7.783 2.599", "Si 7.077 3.338 2.599", "Si 6.293 7.782 2.588", "Si 9.436 3.336 2.588", "Si 6.292 1.113 2.588", "Si 3.149 5.559 2.588", "Si 3.938 1.109 2.602", "Si 10.224 5.555 2.602", "Si 3.148 2.226 4.520", "Si 9.435 6.672 4.520", "Si 7.077 6.668 4.515", "Si 0.791 2.223 4.515", "Si 7.080 0.003 4.515", "Si 3.937 4.448 4.515", "Si 0.008 0.000 4.525", "Si 6.294 4.445 4.525", "Si 3.935 1.114 6.443", "Si 10.222 5.559 6.443", "Si 6.293 7.781 6.441", "Si 9.437 3.336 6.441", "Si 3.936 7.780 6.448", "Si 7.079 3.335 6.448", "Si 6.293 1.113 6.441", "Si 3.150 5.558 6.441", "Si 0.006 0.002 8.371", "Si 6.293 4.447 8.370", "Si 7.080 6.670 8.367", "Si 0.793 2.224 8.367", "Si 7.079 0.001 8.367", "Si 3.936 4.447 8.367", "Si 3.150 2.224 8.369", "Si 9.437 6.669 8.369", "Si 3.936 7.781 10.294", "Si 7.079 3.336 10.294", "Si 6.294 7.781 10.292", "Si 9.437 3.336 10.292", "Si 6.293 1.113 10.292", "Si 3.150 5.558 10.292", "Si 3.936 1.113 10.293", "Si 10.223 5.558 10.293", "Si 3.150 2.224 12.218", "Si 9.437 6.670 12.218", "Si 7.079 6.670 12.217", "Si 0.793 2.224 12.217", "Si 7.080 0.002 12.217", "Si 3.936 4.447 12.217", "Si 0.007 0.002 12.219", "Si 6.294 4.447 12.218", "Si 3.936 1.113 14.142", "Si 10.223 5.558 14.142", "Si 6.294 7.781 14.142", "Si 9.437 3.336 14.142", "Si 3.936 7.781 14.143", "Si 7.080 3.335 14.141", "Si 6.294 1.113 14.142", "Si 3.150 5.558 14.142", "Si 0.007 0.002 16.067", "Si 6.294 4.447 16.065", "Si 7.080 6.669 16.067", "Si 0.794 2.224 16.067", "Si 7.080 0.001 16.067", "Si 3.937 4.447 16.067", "Si 3.151 2.225 16.066", "Si 9.437 6.670 16.066", "Si 3.937 7.780 17.991", "Si 7.080 3.335 17.988", "Si 6.294 7.781 17.992", "Si 9.437 3.336 17.991", "Si 6.294 1.113 17.991", "Si 3.151 5.558 17.992", "Si 3.937 1.113 17.990", "Si 10.223 5.558 17.990", "Si 3.151 2.224 19.914", "Si 9.437 6.669 19.914", "Si 7.080 6.669 19.916", "Si 0.795 2.223 19.915", "Si 7.081 0.000 19.915", "Si 3.937 4.446 19.917", "Si 0.007 0.002 19.913", "Si 6.294 4.447 19.910", "Si 3.940 1.113 21.836", "Si 10.222 5.555 21.836", "Si 6.295 7.783 21.842", "Si 9.438 3.334 21.840", "Si 3.939 7.777 21.835", "Si 7.081 3.334 21.831", "Si 6.296 1.112 21.839", "Si 3.149 5.558 21.842", "Si 0.004 0.007 23.754", "Si 6.296 4.443 23.754", "Si 7.073 6.667 23.766", "Si 0.803 2.221 23.762", "Si 7.079 -0.008 23.762", "Si 3.940 4.453 23.767", "Si 3.157 2.230 23.756", "Si 9.431 6.666 23.756", "Si 3.960 7.747 25.638", "Si 7.091 3.319 25.659", "Si 6.314 7.790 25.701", "Si 9.440 3.330 25.681", "Si 6.298 1.108 25.681", "Si 3.135 5.543 25.702", "Si 3.942 1.118 25.679", "Si 10.216 5.555 25.679", "Si 3.171 2.195 27.621", "Si 9.456 6.639 27.621", "Si 7.104 6.702 27.630", "Si 0.821 2.282 27.629", "Si 7.014 -0.007 27.630", "Si 3.897 4.434 27.629", "As 0.000 0.011 27.598", "Ge 6.285 4.460 27.593", "Si 3.959 1.096 29.548", "Si 10.229 5.529 29.548", "Si 6.345 7.774 29.574", "Si 9.459 3.312 29.592", "Ge 3.962 7.742 29.641", "Ge 7.082 3.333 29.594", "Si 6.307 1.085 29.592", "Si 3.138 5.506 29.575", "Si -0.005 0.016 31.560", "Si 6.291 4.448 31.551", "Si 7.045 6.668 31.535", "Si 0.773 2.225 31.538", "Si 7.083 0.018 31.537", "Si 3.948 4.476 31.535", "Ge 3.154 2.230 31.496", "Ge 9.428 6.666 31.497", "Si 3.948 7.763 33.458", "Si 7.089 3.320 33.459", "Si 6.292 7.754 33.483", "Si 9.435 3.306 33.485", "Si 6.321 1.103 33.484", "Si 3.175 5.549 33.482", "Ge 3.944 1.105 33.500", "Ge 10.226 5.548 33.501", "Si 3.146 2.229 35.450", "Si 9.432 6.674 35.450", "Si 7.086 6.692 35.432", "Si 0.800 2.247 35.433", "Si 7.054 0.001 35.433", "Si 3.911 4.447 35.432", "Ge 0.002 0.006 35.406", "Ge 6.290 4.450 35.408", "Si 3.944 1.101 37.360", "Si 10.230 5.546 37.360", "Si 6.321 7.773 37.382", "Si 9.464 3.328 37.382", "Ge 3.943 7.770 37.402", "Ge 7.086 3.325 37.404", "Si 6.290 1.084 37.382", "Si 3.147 5.529 37.382", "Si 0.002 0.007 39.351", "Si 6.288 4.452 39.352", "Si 7.054 6.671 39.332", "Si 0.768 2.225 39.332", "Si 7.085 0.024 39.333", "Si 3.942 4.470 39.332", "Ge 3.146 2.228 39.310", "Ge 9.433 6.673 39.310", "Si 3.943 7.770 41.262", "Si 7.086 3.325 41.263", "Si 6.290 7.752 41.282", "Si 9.433 3.307 41.283", "Si 6.320 1.106 41.283", "Si 3.177 5.551 41.283", "Ge 3.942 1.103 41.306", "Ge 10.229 5.548 41.306", "Si 3.145 2.230 43.255", "Si 9.431 6.675 43.255", "Si 7.084 6.693 43.233", "Si 0.798 2.248 43.233", "Si 7.054 0.003 43.233", "Si 3.911 4.449 43.233", "Ge 0.002 0.006 43.212", "Ge 6.289 4.451 43.213", "Si 3.941 1.103 45.167", "Si 10.228 5.549 45.167", "Si 6.320 7.775 45.183", "Si 9.463 3.330 45.183", "Ge 3.942 7.771 45.207", "Ge 7.085 3.326 45.208", "Si 6.289 1.085 45.183", "Si 3.145 5.530 45.183", "Si 0.000 0.009 47.155", "Si 6.287 4.454 47.156", "Si 7.054 6.672 47.133", "Si 0.767 2.227 47.134", "Si 7.084 0.026 47.134", "Si 3.940 4.471 47.133", "Ge 3.146 2.229 47.120", "Ge 9.432 6.674 47.120", "Si 3.939 7.774 49.069", "Si 7.083 3.329 49.069", "Si 6.287 7.753 49.083", "Si 9.430 3.307 49.083", "Si 6.321 1.109 49.083", "Si 3.177 5.554 49.083", "Ge 3.942 1.102 49.116", "Ge 10.229 5.547 49.116", "Si 3.142 2.234 51.063", "Si 9.429 6.679 51.063", "Si 7.083 6.695 51.032", "Si 0.797 2.250 51.032", "Si 7.052 0.005 51.032", "Si 3.909 4.451 51.032", "Ge 0.004 0.004 51.026", "Ge 6.291 4.449 51.026", "Si 3.929 1.121 52.992", "Si 10.216 5.566 52.992", "Si 6.331 7.781 52.982", "Si 9.474 3.336 52.982", "Ge 3.949 7.760 53.019", "Ge 7.093 3.315 53.019", "Si 6.279 1.077 52.982", "Si 3.136 5.522 52.982"]}, "run_times": ["r²SCAN relaxation in our DFT code, 29 runs (224 atoms): 134 to 558 s each on 16 vCPUs (AMD EPYC).", "search of the dopant's sites with the learned potential PET-MAD (224 atoms): 1,154 s on 16 vCPUs (AMD EPYC).", "r²SCAN single point in our DFT code, 21 runs (2 to 224 atoms): 4 to 522 s each on 16 vCPUs (AMD EPYC, Intel Xeon).", "r²SCAN single point in our DFT code, 14 runs (224 to 448 atoms): 272 to 694 s each on 32 vCPUs (AMD EPYC).", "HSE06 single point in our DFT code, 5 runs (224 atoms): 256 to 514 s each on 60 vCPUs (AMD EPYC, Intel Xeon).", "HSE06 single point in our DFT code, 2 runs (2 to 8 atoms): 7 to 12 s each on 16 vCPUs (AMD EPYC).", "HSE06 single point in our DFT code, 5 runs (224 atoms): 109 to 158 s each on 32 vCPUs (AMD EPYC).", "r²SCAN relaxation in our DFT code, 4 runs (448 atoms): 118 to 333 s each on 32 vCPUs (AMD EPYC).", "r²SCAN band edges of a bulk crystal in our DFT code, 4 runs (2 to 8 atoms): 4 to 16 s each on 16 vCPUs (AMD EPYC).", "HSE06 band edges of a bulk crystal in our DFT code, 2 runs (2 to 8 atoms): 6 to 18 s each on 16 vCPUs (AMD EPYC)."]}